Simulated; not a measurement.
{"formula": "Rb2TeCl2F4", "space_group": "I4/mmm", "property": "band gap", "method": {"name": "HSE06, without phonons or spin–orbit coupling, but for the values that name the coupling", "program": "dft", "known_error": "In our tests on 150 semiconductors to which it gave 1 to 4 eV, HSE06 missed the measured gap by 0.3 eV on average, and was up to about 1 eV too narrow in ionic ones."}, "notes": ["The change that spin–orbit coupling makes to the gap is from HSE06 made self-consistent with it.", "In our tests on 16 gaps under 4 eV, HSE06 with the coupling was 0.2 eV narrower than measured on average, and it can be 1 eV narrower in an ionic crystal.", "Coordinates of k are in the reciprocal axes of the conventional cell."], "structure": {"cell": {"a": 7.095, "c": 9.332}, "sites": [["Rb", "4d", 0, 0.5, 0.25], ["Te", "2a", 0, 0, 0], ["Cl", "4e", 0, 0, 0.2793], ["F", "8i", 0.2897, 0, 0]], "relaxed_in": "r²SCAN+rVV10", "starting_structure": "a calculated one, made by putting other elements into a structure from the Materials Project or the Crystallography Open Database and relaxing it with the learned potential PET-OMat"}, "values": {"band_gap_eV": 3.93, "gap_type": "direct", "valence_top_at": "zone-boundary point k = (0.5, 0.5, 0.5)", "conduction_bottom_at": "zone-boundary point k = (0.5, 0.5, 0.5)", "least_direct_gap_eV": 3.93, "band_gap_with_spin_orbit_eV": 3.81, "least_direct_gap_with_spin_orbit_eV": 3.81}, "ground_state": {"method": "r²SCAN+rVV10", "program": "dft", "energy_above_hull_meV_per_atom": 88, "band_gap_eV": 3.24, "band_gap_with_spin_orbit_eV": 3.13, "magnetic_order": "none"}, "run_times": {"this_property": ["HSE06 single point with band energies, 2 runs (9 atoms): 11 s (3×3×3 k-mesh, bands at 4 k-points) and 12 s (16 k-points, bands at 1 k-point) on 16 vCPUs (Intel Xeon).", "HSE06+SOC single point with band energies (9 atoms, 16 k-points, bands at 1 k-point): 33 s on 16 vCPUs (Intel Xeon).", "Together these used 15 vCPU-minutes."]}}